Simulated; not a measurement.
{"formula": "CsPdPaTe3", "space_group": "P2_1/m", "property": "band gap", "method": {"name": "HSE06, without phonons or spin–orbit coupling", "program": "dft", "known_error": "In our tests HSE06 left no gap in two magnets that are measured to have one of about 1 eV or more."}, "notes": ["The calculation keeps the crystal's symmetry, so it could miss a gap that needs orbitals or charges to order, or atoms to pair.", "The remaining notes are on the crystal's structure and ground state.", "Few compounds of Pa have been made, so a missing competing phase is likelier than usual.", "A partly filled 5f shell has several states in r²SCAN, and a calculation can end in one that is up to 0.1 eV per atom above the lowest, with another gap and another ranking of the magnetic orders. In our tests, r²SCAN's volumes for metals with moments on uranium, plutonium or americium ran from 6% too small to 15% too large.", "The ground state's moments on protactinium are the spins alone, without the orbital moments that spin–orbit coupling brings. The real moments on protactinium, and their order, may be quite different, and in many such metals they vanish.", "DFT can miss strong correlation in the 5f bands of protactinium, so the real states at the Fermi level may be quite different."], "caution": "The crystal's structure or ground state is in some doubt; see the notes after the results.", "values": {"band_gap_eV": 0.0, "sizes_of_the_largest_moments_within_atomic_spheres_μB": {"Pa": 0.26}}, "structure": {"cell": {"a": 10.038, "b": 4.295, "c": 10.885, "beta": 115.61}, "sites": [["Cs", "2e", 0.2372, 0.25, 0.2658], ["Pd", "2e", 0.0961, 0.25, 0.6167], ["Pa", "2e", 0.7027, 0.25, 0.17], ["Te", "2e", 0.106, 0.25, 0.8697], ["Te", "2e", 0.5307, 0.25, 0.853], ["Te", "2e", 0.7921, 0.25, 0.4634]], "relaxed_in": "r²SCAN+rVV10", "starting_structure": "a calculated one from the Alexandria database"}, "ground_state": {"method": "r²SCAN+rVV10", "program": "dft", "energy_above_hull_meV_per_atom": 9, "band_gap_eV": 0.0, "band_gap_with_spin_orbit_eV": 0.0, "magnetic_order": "ferromagnetic", "kind_of_order_is_decided_in_this_method": false}, "notes_on_the_results": {"notes": ["Neither spin has a gap at the Fermi level in HSE06.", "The remaining notes are on the crystal's structure and ground state.", "The magnetic order is undecided, since the lowest states are too close to rank with confidence. DFT often gives a metal weak moments that the real one lacks, so this one's may not be real.", "A distortion to a lower symmetry shifts atoms by up to 0.02 Å, which is averaged out in the structure that is given.", "Spin–orbit coupling takes the ground state's largest spin moment from 0.22 to 0.14 μB."]}, "run_times": {"this_property": ["HSE06 single point with band energies, 2 runs (12 atoms, 48 k-points, bands at 6 k-points, spin-polarised): 15 to 17 min each on 32 vCPUs (AMD EPYC).", "PBEsol+U single point, 3 runs (12 atoms, 8 k-points, spin-polarised): 14 s to 5.2 min each on 4 vCPUs, summing to 6.3 min.", "PBEsol+U search for the lowest filling of the orbitals (12 atoms, 8 k-points, spin-polarised, light settings): 11 min on 4 vCPUs (Intel Xeon).", "Together these used 18 vCPU-hours."]}}